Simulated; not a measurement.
{"formula": "C4H6AgN3", "space_group": "I-42d", "property": "self-trapping of a carrier as a small polaron", "of": {"carrier": "hole"}, "method": {"name": "r²SCAN+rVV10 supercell at one k-point, searched from several distortions in PBEsol, with the carrier's self-interaction avoided by taking its energy from an orbital of the distorted, neutral cell and its forces from a run with a twentieth of it", "program": "VASP 6.6.1, with our DFT code for the permittivities", "known_error": "In 34 cases in oxides and halides, of which only three were free holes, it agreed with measurement on whether a carrier traps itself."}, "notes": ["A starting distortion around a single atom was calculated for Ag and N, and for no other element.", "Only a few of the crystal's bonds and sites were distorted, so a trap elsewhere isn't ruled out.", "The remaining notes are on the crystal's structure and ground state.", "The gap in r²SCAN+rVV10 is typically 20 to 30% too narrow, by our tests."], "caution": "The crystal's structure or ground state is in some doubt; see the notes after the results.", "structure": {"cell": {"a": 14.864, "c": 4.901}, "sites": [["Ag", "8d", 0.1836, 0.25, 0.125], ["C", "16e", 0.0027, 0.639, 0.5018], ["C", "16e", 0.0325, 0.7025, 0.2869], ["N", "8d", 0.0233, 0.25, 0.125], ["N", "16e", 0.1183, 0.7194, 0.2301], ["H", "16e", 0.0483, 0.17, 0.6186], ["H", "16e", 0.0278, 0.0789, 0.8372], ["H", "16e", 0.0597, 0.619, 0.6281]], "relaxed_in": "r²SCAN+rVV10", "starting_structure": "a measured one from the Crystallography Open Database"}, "values": {"trapping_energy_eV": 0.0}, "ground_state": {"method": "r²SCAN+rVV10", "program": "our DFT code", "energy_above_hull_meV_per_atom": 179, "magnetic_order": "none"}, "notes_on_the_results": {"notes": ["The supercell has 112 atoms, and its images lie 9.8 Å apart. In that cell, at one mean-value k-point, away from Γ, VASP relaxed five starting distortions with PBEsol, in which none bound the hole, and then the likeliest of them with r²SCAN+rVV10. In r²SCAN+rVV10, at that k-point, the undistorted cell's highest filled orbital is 67% on Ag and 28% on N, counting only what lies within spheres about the atoms.", "No self-trapped hole was found. From the likeliest starting structure it spread too far to count as localised in both functionals, even when the forces that it exerts on the atoms were artificially increased. So the trapping energy is given as 0. A large polaron, wider than the cell, isn't ruled out.", "The remaining notes are on the crystal's structure and ground state.", "Its volume ends 7% smaller than in the measured structure from which it began.", "Learned potentials relaxed some other structures of this formula and put them higher, and DFT didn't calculate them, so one may still be lower."]}, "run_times": {"this_property": ["Our DFT code, r²SCAN single point (56 atoms, 24 k-points): 21 s on 4 vCPUs (AMD EPYC).", "Our DFT code, r²SCAN single point (56 atoms, 81 k-points): 20 s on 16 vCPUs (AMD EPYC).", "Our DFT code, r²SCAN single point with band energies, 2 runs (56 atoms, 24 k-points): 15 s (bands at 9 k-points) and 26 s (bands at 22 k-points) on 16 vCPUs (AMD EPYC).", "Our DFT code, r²SCAN DFPT Γ-point phonons, permittivity and Born charges with their ground state (56 atoms, 24 k-points, further k-points of its own for the field's response): 2.2 min on 16 vCPUs (AMD EPYC)."]}}